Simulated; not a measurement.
{"formula": "YIr3B2", "space_group": "P6/mmm", "property": "thermal expansion", "method": {"name": "the quasi-harmonic approximation to first order (Grüneisen's relation), by finite displacements in r²SCAN", "program": "The DFT code for the forces and stresses, with our own scripts for the phonons and their sums", "known_error": "In our test of r²SCAN on 24 metals, mostly elements, the mean coefficient near 300 K was typically 10% from the measured one, and nine in ten were within 27%, while along an axis r²SCAN and PBEsol differed by up to 7 × 10⁻⁶/K in seven metals, and by 17 in a layered one."}, "notes": ["The phonons are frozen waves at 6 special wavevectors, in supercells of up to 24 atoms, with the crystal pulled and pushed by up to 0.8%.", "The modes and the stiffness are kept as at 0 K, so above 300 K a real crystal's coefficient usually rises further than these do.", "The full quasi-harmonic approximation, which lets the crystal soften as it swells, is no surer than the first order. Here the full approximation takes each frequency as a straight line in the strain. In our test on seven cubic crystals, a fifth to a third of its rise over the first-order value came from that simplification.", "In our test, a finer set of wavevectors typically moved the Grüneisen parameter of a group of modes by under 0.1, but by up to 0.4, and its mean frequency by up to 6%.", "The listed modes are at the volume of 0 K, and their Grüneisen parameters are for pressure from all sides. A single mode's is less sure than a group's, above all at a low frequency.", "In a metal the axes are much less sure than their mean.", "Left out are defects, melting and other changes of phase, and any anharmonicity beyond the modes' shift with strain.", "A mean coefficient is over the directions, and at one temperature unless a range is named. The bulk moduli are Reuss's bound. Those at 0 and 300 K are the static lattice's at those temperatures' volumes, so they have only the softening that comes from swelling. The modes are grouped by frequency, and their Grüneisen parameters are weighted by heat capacity. Those, the thermal pressures and any compliances are at the volume of 0 K with zero-point motion, and the mean coefficient is the thermal pressure over three times the modulus there.", "Wavevectors q are in the reciprocal axes of the conventional cell.", "The values leave out spin–orbit coupling."], "caution": "Some of these results are doubtful; see the notes after them.", "structure": {"cell": {"a": 5.444, "c": 3.125}, "sites": [["Y", "1a", 0, 0, 0], ["Ir", "3g", 0.5, 0, 0.5], ["B", "2c", "1/3", "2/3", 0]], "relaxed_in": "r²SCAN", "starting_structure": "a measured one from the Crystallography Open Database"}, "values": {"mean_linear_expansion_at_300_K_1e-6_per_K": 8.8, "expansion_by_axis_at_300_K_1e-6_per_K": {"a": 3.2, "b": 3.2, "c": 19.9}, "thermal_pressure_by_axis_at_300_K_MPa_per_K": {"a": 5.8, "b": 5.8, "c": 8.1}, "compliances_at_0_K_per_TPa": {"S11 + S12": 2.68, "S13": -1.53, "S33": 4.67}, "mean_linear_expansion_by_temperature_1e-6_per_K": {"100 K": 5.5, "200 K": 7.7, "300 K": 8.8, "400 K": 9.3, "500 K": 9.5, "700 K": 9.8, "1000 K": null, "1300 K": null}, "mean_linear_expansion_from_300_to_1000_K_1e-6_per_K": null, "fully_quasi_harmonic_expansion_at_300_K_1e-6_per_K": 9.4, "electrons_part_of_expansion_1e-6_per_K": 0.1, "mean_gruneisen_parameter_at_300_K": 2.49, "mean_frequency_by_third_of_the_modes_cm-1": {"lowest": 79, "middle": 168, "highest": 463}, "gruneisen_parameter_by_third_of_the_modes": {"lowest": 2.7, "middle": 2.1, "highest": 2.7}, "part_of_mean_expansion_by_third_of_the_modes_1e-6_per_K": {"lowest": 3.6, "middle": 2.6, "highest": 2.5}, "thermal_pressure_at_300_K_MPa_per_K": 6.7, "zero_point_swelling_percent_of_volume": 0.49, "volume_at_300_K_Å3_per_atom": 13.5, "density_at_300_K_g_per_cm3": 14.08, "static_bulk_modulus_GPa": 261, "bulk_modulus_at_0_K_GPa": 257, "bulk_modulus_at_300_K_GPa": 252, "heat_capacity_at_constant_pressure_at_300_K_J_per_K_mol_atoms": 22.3, "specific_heat_at_300_K_J_per_g_K": 0.195, "electrons_part_of_heat_capacity_J_per_K_mol_atoms": 0.2, "calculated_wavevectors": [{"at": "q = (1/4, 0, 0)", "percent_of_zone": 12.5, "modes_as_cm-1_and_gruneisen_parameter": [[44, 1.0], [49, 2.4], [72, 5.6], [77, 4.7], [80, 1.0], [91, 1.9], [126, 3.0], [128, 1.7], [136, 2.6], [153, 1.9], [171, 1.8], [237, 1.99], [259, 5.39], [319, 4.05], [490, 3.3], [502, 1.86], [518, 1.76], [606, 2.35]]}, {"at": "q = (1/4, 1/4, 0)", "percent_of_zone": 12.5, "modes_as_cm-1_and_gruneisen_parameter": [[51, 8.5], [78, 2.8], [83, 3.7], [84, 1.5], [89, 1.5], [121, 2.1], [125, 1.8], [133, 2.8], [144, 2.5], [151, 1.4], [193, 1.69], [222, 1.94], [275, 4.95], [396, 2.8], [467, 2.09], [496, 1.91], [517, 3.02], [571, 2.56]]}, {"at": "q = (1/4, 0, 1/4)", "percent_of_zone": 25.0, "modes_as_cm-1_and_gruneisen_parameter": [[52, 1.8], [60, 3.7], [65, 4.0], [66, 2.7], [93, 1.5], [114, 2.2], [118, 3.1], [125, 2.8], [172, 2.01], [180, 1.98], [188, 1.17], [221, 1.98], [344, 3.02], [355, 3.13], [427, 2.5], [450, 2.19], [593, 2.39], [624, 2.24]]}, {"at": "q = (1/4, 1/4, 1/4)", "percent_of_zone": 25.0, "modes_as_cm-1_and_gruneisen_parameter": [[39, 1.4], [49, 2.6], [59, 5.7], [98, 1.4], [100, 2.0], [122, 2.9], [124, 2.7], [137, 1.9], [159, 2.3], [184, 1.12], [191, 2.05], [209, 2.05], [341, 3.05], [369, 3.15], [399, 2.86], [445, 2.22], [603, 2.27], [617, 2.22]]}, {"at": "q = (1/4, 0, 1/2)", "percent_of_zone": 12.5, "modes_as_cm-1_and_gruneisen_parameter": [[65, 2.8], [67, 1.9], [76, 2.8], [92, 2.6], [107, 2.9], [109, 1.6], [111, 2.4], [131, 2.6], [175, 2.2], [178, 2.35], [211, 1.78], [233, 0.9], [370, 2.81], [372, 2.78], [418, 2.24], [427, 2.12], [562, 2.7], [691, 2.08]]}, {"at": "q = (1/4, 1/4, 1/2)", "percent_of_zone": 12.5, "modes_as_cm-1_and_gruneisen_parameter": [[59, 4.4], [71, 3.3], [79, 2.2], [105, 1.5], [112, 2.1], [115, 2.4], [129, 2.5], [135, 1.9], [160, 2.4], [189, 2.28], [207, 1.94], [228, 0.95], [384, 2.68], [389, 2.6], [406, 2.37], [424, 2.12], [593, 2.49], [651, 2.2]]}]}, "measured": ["Measured on YB2Ir3 (C2/m): volume 13.18 Å³/atom (diffraction)."], "ground_state": {"method": "r²SCAN", "program": "dft", "energy_above_hull_meV_per_atom": 13, "magnetic_order": "none"}, "notes_on_the_results": {"notes": ["The wavevectors were chosen by the learned potentials PET-OMAD and PET-MAD, which give 9.1 and 11.6 × 10⁻⁶/K for the mean coefficient at 300 K, on structures that the potentials relaxed and DFT didn't. In our tests such a set typically missed a denser one's mean coefficient by 1%, and one time in ten by 4%, and an axis by three times as much.", "By 1000 K its length along an axis has changed by over 1.7%, beyond which this first-order theory isn't trusted. At face value, and if the crystal stays solid, its mean coefficients in 10⁻⁶/K are 10.1 at 1000 K, 10.2 at 1300 K and an average of 9.7 from 300 to 1000 K, none of which is counted as a result.", "No mode at these wavevectors has a negative Grüneisen parameter.", "In DFT the crystal has no imaginary mode at the wavevectors that were calculated for these numbers, near the volume that zero-point motion gives it. The electrons are smeared by 0.25 eV, which can hide an instability that comes from states near the Fermi level. The crystal is stable throughout the zone in the learned potentials PET-OMAD, PET-MAD and PET-OMat, on structures that the potentials relaxed and DFT didn't.", "A separate calculation of its harmonic spectrum, by frozen waves, found no imaginary mode at its own wavevectors.", "The remaining notes are on the crystal's structure and ground state.", "The crystal's relaxation began in space group C2/m with 6 atoms in the primitive cell, and ended within 0.03 Å of the higher symmetry of space group P6/mmm."]}, "run_times": {"this_property": ["The learned potential PET-OMAD, relaxation, and quasi-harmonic phonons in supercells (6-atom unit cell): 52 s on 4 vCPUs (AMD EPYC).", "The learned potential PET-MAD, relaxation, and quasi-harmonic phonons in supercells (6-atom unit cell): 82 s on 4 vCPUs (AMD EPYC).", "The learned potential PET-OMat, relaxation, and quasi-harmonic phonons in supercells (6-atom unit cell): 53 s on 4 vCPUs (AMD EPYC).", "r²SCAN single point, 10 runs (6 atoms, 1,296 k-points): 11 to 13 s each on 4 vCPUs (AMD EPYC), summing to 2.0 min.", "r²SCAN single point, 92 runs (24 atoms): from 18 s (90 k-points) to 34 s (96 k-points, 530 eV cutoff) on 16 vCPUs (AMD EPYC), summing to 40 min.", "Together these used 11 vCPU-hours."]}}